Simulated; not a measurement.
{"formula": "(NH4)2MgF4", "space_group": "P2_1/c", "property": "orbital make-up of the electronic states", "method": {"name": "r²SCAN+rVV10, with Löwdin's projections of the states", "program": "our DFT code", "known_error": "In our tests on 61 crystals, our DFT code and VASP agreed within 0.05 eV on a centre and 1 point on a share nine times in ten, but another choice of orbitals often changes a share by 10 to 60% of itself, and typically moves a centre by 0.1 eV, or by 0.3 for an early metal's d and 0.7 for a metal's p."}, "notes": ["Our DFT code projects the states on free atoms' orbitals, made orthogonal by Löwdin's method, and our own script averages over energy, so counts and shares are approximate.", "A shell's centre is the mean energy of the middle 80% of its filled states, over all its element's atoms, and its marks are the means around their 10% and 90% points. Its count includes its share of the bonds, so a formally empty shell has one too.", "What a shell has below the lowest energy that is counted, as in the 2s bands of N, O and F, is left out, so its count can be short.", "Energies are from the valence-band top, and states are counted down to −12 eV. A shell may have gaps between its marks, so its centre is a mean and needn't be a level. Weight in a distant band can pull a mark far out, and the centre too.", "The shares of the highest filled and the lowest empty state are means over any states that are degenerate with them. Those within 0.3 eV can differ, since a flatter band nearby can outweigh that state.", "The remaining notes are on the crystal's structure and ground state.", "The gap in r²SCAN+rVV10 is typically 20 to 30% too narrow, by our tests."], "caution": "Some of these results are doubtful; see the notes after them.", "values": {"filled_shells": {"N 2p": {"electrons_per_atom": 4.2, "centre_eV": -5.49, "lower_mark_eV": -6.0, "upper_mark_eV": -2.6}, "H 1s": {"electrons_per_atom": 0.5, "centre_eV": -5.63, "lower_mark_eV": -6.0, "upper_mark_eV": -5.1}, "F 2p": {"electrons_per_atom": 5.8, "centre_eV": -1.11, "lower_mark_eV": -2.6, "upper_mark_eV": -0.4}}, "shares_within_0.3_eV_of_the_valence_band_top_percent": {"F 2p": 97, "N 2p": 2, "the rest": 1}, "shares_within_0.3_eV_of_the_conduction_band_bottom_percent": {"H 1s": 44, "F 2p": 1, "the rest": 55}, "shares_of_the_highest_filled_state_percent": {"F 2p": 99, "N 2p": 1}, "shares_of_the_lowest_empty_state_percent": {"H 1s": 43, "the rest": 57}}, "structure": {"cell": {"a": 7.24, "b": 5.687, "c": 5.641, "beta": 108.67}, "sites": [["N", "4e", 0.3133, 0.5033, 0.1311], ["H", "4e", 0.2102, 0.0921, 0.6809], ["H", "4e", 0.288, 0.6809, 0.1446], ["H", "4e", 0.2977, 0.0291, 0.4461], ["H", "4e", 0.453, 0.0331, 0.7434], ["Mg", "2a", 0, 0, 0], ["F", "4e", 0.0154, 0.2335, 0.7397], ["F", "4e", 0.289, 0.5188, 0.6307]], "relaxed_in": "r²SCAN+rVV10", "starting_structure": "a calculated one from the Materials Project"}, "ground_state": {"method": "r²SCAN+rVV10", "program": "our DFT code", "energy_above_hull_meV_per_atom": 0, "magnetic_order": "none"}, "notes_on_the_results": {"notes": ["The rest of the states lies in shells that aren't named, such as most elements' outer s, or in no orbital, as between the atoms. At the conduction-band bottom it is so large that the named shells are a poor description. Most metals' empty p shells aren't projected on, so their neighbours' counts and shares take in part of that weight.", "The remaining notes are on the crystal's structure and ground state.", "The crystal's relaxation began in space group P2_1/c with 60 atoms in the primitive cell, and ended within 0.03 Å of a smaller cell in that group."]}, "run_times": {"this_property": ["Our DFT code, r²SCAN+rVV10 single point with density of states (30 atoms, 100 k-points, 880-point k-mesh for the density of states): 32 s on 16 vCPUs (AMD EPYC)."]}}